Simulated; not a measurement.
{"formula": "CuGaAlO4", "space_group": "P4_122", "property": "altermagnetism and spin splitting", "method": {"name": "r²SCAN+U (U = 3 eV on Cu)", "program": "dft", "known_error": "Its classing of a given order agreed with a second analysis for all 137 antiferromagnets in our tests, so it is as sure as the calculated order and structure."}, "notes": ["The remaining notes are on the crystal's structure and ground state.", "In our tests on ten oxides and oxychlorides of divalent Cu, the gap in r²SCAN with a U missed measured ones by 0.4 eV on average, and was from 1.0 too narrow to 0.4 too wide.", "r²SCAN+U can choose the wrong magnetic order, or give one to a crystal that really has none."], "values": {"is_altermagnet": false, "largest_spin_moment_within_a_sphere_μB": 0.72, "best_other_order_less_best_altermagnet_meV_per_magnetic_atom": -14}, "structure": {"cell": {"a": 5.688, "c": 8.438}, "sites": [["Cu", "4a", 0, 0.2431, 0], ["Ga", "4c", 0.2558, 0.2558, 0.375], ["Al", "4b", 0.5, 0.2457, 0], ["O", "8d", 0.0216, 0.2655, 0.7361], ["O", "8d", 0.2648, 0.4826, 0.9849]], "relaxed_in": "r²SCAN+U (U = 3 eV on Cu)", "starting_structure": "a calculated one from the Open Quantum Materials Database"}, "ground_state": {"method": "r²SCAN+U", "program": "dft", "energy_above_hull_meV_per_atom": 10, "magnetic_order": "antiferromagnetic"}, "notes_on_the_results": {"notes": ["In the calculated order, spins are opposed in all of the Cu–Cu pairs at 2.88 Å. The real crystal's pattern can be another.", "It isn't an altermagnet, since a translation takes one spin's atoms to the other's, which makes the two spins' bands the same at every k-point. Of the orders that were searched, the best altermagnet lies 14 meV per Cu higher. That compares the best order of each sort on the structure and k-points of the search's rougher runs, and so leaves out what each gains by relaxing."]}}